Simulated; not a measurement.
{"formula": "SiC", "crystal": "4H-SiC", "space_group": "P6_3mc", "property": "how much a point defect lowers the lattice thermal conductivity", "of": {"defect": "Mg on C's site", "site": "2a (0, 0, 0.1874)", "charge": 2, "unpaired_electrons": 2, "guest's_distance_from_that_site_in_r²SCAN_Å": 0.75, "masses_amu": {"Mg": 24.3, "C": 12.0}, "1e20_per_cm3_as_percent_of_the_atoms": 0.1}, "series": ["Defects on C's site in 4H-SiC, at a charge of +2, as scatterers of heat", "Mg on C's site in 4H-SiC, at each charge, as a scatterer of heat", "Mg on C's site in different crystals, at a charge of +2, as a scatterer of heat"], "method": {"programs": "VASP 6.6.1 for the forces, phono3py 4.13 for three-phonon scattering and the Boltzmann equation, FourPhonon 1.3 for four-phonon scattering, and our own scripts for the sum over the three lowest branches, isotope scattering (by Tamura's formula), relaxations, force constants and T-matrix", "steps": ["The defect's spin and starting structure were taken from a separate search of ours in VASP, among several structures. By that search's energies in r²SCAN, set against HSE06's band edges, this is its stable charge for Fermi levels from 1.3 to 1.93 eV above the valence-band top, in a gap of 3.14 eV.", "It was relaxed in r²SCAN in supercells of 72 and 256 sites, and from r²SCAN's structure in HSE06 and in PBEsol in 72, each at that method's own lattice constants, in a uniform background charge, with its spin held. Since one k-point can distort a defect in the small supercell, r²SCAN relaxed it there with 3 symmetric ones, and the force that one alone then leaves was taken out of the other two methods' relaxations. Its distances and stretching constants are given for the large supercell in r²SCAN, and for the small one in the other two. ", "In each of those, force constants were calculated for the guest and its first neighbours, and for any far-moved or spin-bearing atoms and their neighbours, by moves of ±0.02 Å, with symmetry used for equivalent atoms. In r²SCAN's small supercell that was done for the nearest 19 atoms, out to about the second neighbours, and every method takes the outer ones' part from there. HSE06 and PBEsol take the change from the small supercell to the large one from r²SCAN. Further out, to about 8 Å, the change in the force constants comes from the defect's strain and the pure crystal's third-order constants.", "Each phonon's rate of scattering is the T-matrix's, which holds to all orders for one defect in an endless crystal (after Mingo and others, 2010). It's averaged over the defect's orientations, multiplied by the concentration, and added to the phonon's other rates. A rate that is given for a frequency is a weighted mean over the phonons within about 12% of it, each scaled to it as the fourth power (or within about 20% and as the square, for the pure crystal's). So near a sharp resonance it can be far from the rate at that very frequency. Mass and bonds interfere, so their separate parts don't add up to the whole. A resonance here is a frequency at which one scattering channel's phase shift rises through an odd multiple of π/2, where that channel scatters as strongly as it can. It may be sharp or very broad, and is counted only if the shift goes on by at least 0.1π before it falls back. The shifts are found with the crystal's spectrum smoothed over about 0.2% of its highest frequency, so a resonance that needs a sharper feature of that spectrum, such as a flat band's edge, isn't counted. In 200 tests on coarser grids of frequencies and wavevectors, 96% gave the same result within 3%. In the others the lowest resonance moved by up to 60%, or was found on only one grid.", "The pure crystal was relaxed in each method, at 0 K and with no thermal expansion. HSE06's was relaxed in r²SCAN with the hybrid's change in the forces and stress added, as found in a supercell of 72 atoms.", "Its harmonic force constants come from moving each atom by ±0.02 Å, in r²SCAN in a supercell of 256 atoms. HSE06's and PBEsol's are those, plus the method's own difference from r²SCAN in 72 atoms. Each supercell has one k-point, away from Γ, and a cutoff of 420 eV. The dipoles' long-range part has VASP's Born charges in PBEsol, and the electronic permittivity in r²SCAN from our DFT code. It's multiplied by 1.02 in HSE06 and 0.92 in PBEsol, as fitted to their distant force constants.", "Its third- and fourth-order constants were fitted to the forces in small, randomly shaken supercells, in r²SCAN and in PBEsol. HSE06 has no fit of its own. It takes r²SCAN's, with the third order multiplied by 1.03, the ratio of the two methods' cubic forces in one shaken supercell.", "The conductivity is the lattice's alone, with three-phonon, four-phonon and natural isotope scattering, and is a mean over directions unless one is named. Relaxation times were summed over a mesh of 3,703 wavevectors, except in the three lowest branches, which our own script summed over 6,000 distinct ones that crowd towards Γ. There the three- and four-phonon rates are interpolated, with the three-phonon ones near Γ calculated on meshes two and four times as fine. For longer waves than were calculated, both are taken to fall as the square of the frequency. What the full solution of the Boltzmann equation adds to the relaxation times' result was taken from a mesh of 1,125 wavevectors, and the tunnelling between branches was added."], "known_error": "This method missed our pass mark against measurements at 300 K. For 11 impurities that give few free carriers, r²SCAN's added thermal resistivity is typically off by a factor of 1.6, either way, where the mark was 1.5. The worst three are off by 2.5 to 3, and the conductivity itself typically by 22%. Of 21 pairs of their samples that differ clearly, 15 are in the right order. A twelfth impurity gave no result. It's much worse for dopants that give free carriers. For five in Si, 3C-SiC and GaN, the measured added resistivity is typically four times r²SCAN's, and can be far more, probably because the carriers' own scattering is left out. So these values aren't those of a crystal with that many free carriers. The change in the force constants is cut off beyond the nearest atoms, in every method alike. Against r²SCAN's own forces for a frozen sound wave, on ten dopants, that put the bonds' part of the scattering off by about 10% in the middle of the acoustic band, and by a typical factor of 1.5 (2.7 at worst) at the lowest frequencies tested, either way. Against published calculations of 12 defects, r²SCAN's added resistivity is within 40% for nine. For three shallow dopants it's about two to four times smaller than theirs, which we haven't explained."}, "results": {"r²SCAN": {"mean_conductivity_at_300_K_without_free_carriers_W_per_m_K": {"pure": 412, "1e17 per cm³": 410, "1e18 per cm³": 392, "1e19 per cm³": 305, "1e20 per cm³": 144, "1e21 per cm³": 49.7}, "defects_per_cm3_that_lower_it_by": {"a tenth": 2.5e+18, "half": 4e+19}, "with_1e20_defects_per_cm3": {"fall_at_300_K_percent": 65, "added_thermal_resistivity_at_300_K_m_K_per_kW": 4.5, "conductivity_at_300_K_with_part_of_the_scattering_W_per_m_K": {"the change of mass alone": 374, "the change of the bonds alone": 146}, "other_conductivities_W_per_m_K": {"across c, at 300 K": {"pure": 438, "with_defects": 144}, "along c, at 300 K": {"pure": 360, "with_defects": 144}, "at 200 K": {"pure": 898, "with_defects": 230}, "at 400 K": {"pure": 260, "with_defects": 110}, "at 600 K": {"pure": 150, "with_defects": 78.5}, "with boundaries that limit free paths to 20 nm, at 300 K": {"pure": 32.1, "with_defects": 21.6}, "with boundaries that limit free paths to 100 nm, at 300 K": {"pure": 93.8, "with_defects": 42.3}, "with boundaries that limit free paths to 1000 nm, at 300 K": {"pure": 233, "with_defects": 71.1}}, "below_which_half_of_the_heat_is_carried_by_relaxation_times_at_300_K": {"frequency_THz": {"pure": 5.1}, "free_path_nm": {"pure": 700}}, "mean_scattering_rates_of_phonons_at_300_K_per_ns": {"2 THz": {"by_the_defects": 0.97, "by_their_mass_alone": 0.014, "by_their_bonds_alone": 0.79, "in_the_pure_crystal": 1.9}, "3 THz": {"by_the_defects": 33, "by_their_mass_alone": 0.073, "by_their_bonds_alone": 7.1, "in_the_pure_crystal": 6.6}, "4 THz": {"by_the_defects": 74, "by_their_mass_alone": 0.25, "by_their_bonds_alone": 300, "in_the_pure_crystal": 6.6}, "6 THz": {"by_the_defects": 120, "by_their_mass_alone": 1.7, "by_their_bonds_alone": 86, "in_the_pure_crystal": 22}, "8 THz": {"by_the_defects": 200, "by_their_mass_alone": 8.7, "by_their_bonds_alone": 200, "in_the_pure_crystal": 30}, "12 THz": {"by_the_defects": 220, "by_their_mass_alone": 8.1, "by_their_bonds_alone": 230, "in_the_pure_crystal": 100}}}, "lowest_resonance": {"frequency_THz": 3.5}, "the_guest's_neighbours": [{"to": "1 Si", "distance_Å": 2.28, "stretching_constant_eV_per_Å2": 11.6}, {"to": "3 Si", "distance_Å": 2.43, "stretching_constant_eV_per_Å2": 7.8}], "C's_neighbours_in_the_pure_crystal": [{"to": "4 Si", "distance_Å": 1.89, "stretching_constant_eV_per_Å2": 10.1}], "principal_stiffnesses_against_moving_that_atom_alone_eV_per_Å2": {"Mg": [6.4, 6.4, 19.2], "C in the pure crystal": [25.3, 25.3, 25.5]}}, "HSE06": {"mean_conductivity_at_300_K_without_free_carriers_W_per_m_K": {"pure": 454, "1e17 per cm³": 451, "1e18 per cm³": 429, "1e19 per cm³": 327, "1e20 per cm³": 150, "1e21 per cm³": 51.4}, "defects_per_cm3_that_lower_it_by": {"a tenth": 2.2e+18, "half": 3.5e+19}, "with_1e20_defects_per_cm3": {"fall_at_300_K_percent": 67, "added_thermal_resistivity_at_300_K_m_K_per_kW": 4.5, "conductivity_at_300_K_with_part_of_the_scattering_W_per_m_K": {"the change of mass alone": 409, "the change of the bonds alone": 153}, "other_conductivities_W_per_m_K": {"across c, at 300 K": {"pure": 482, "with_defects": 150}, "along c, at 300 K": {"pure": 396, "with_defects": 151}, "at 200 K": {"pure": 973, "with_defects": 236}, "at 400 K": {"pure": 287, "with_defects": 115}, "at 600 K": {"pure": 165, "with_defects": 83.0}, "with boundaries that limit free paths to 20 nm, at 300 K": {"pure": 33.0, "with_defects": 22.2}, "with boundaries that limit free paths to 100 nm, at 300 K": {"pure": 98.2, "with_defects": 43.4}, "with boundaries that limit free paths to 1000 nm, at 300 K": {"pure": 251, "with_defects": 72.8}}, "below_which_half_of_the_heat_is_carried_by_relaxation_times_at_300_K": {"frequency_THz": {"pure": 5.1}, "free_path_nm": {"pure": 820}}, "mean_scattering_rates_of_phonons_at_300_K_per_ns": {"2 THz": {"by_the_defects": 0.98, "by_their_mass_alone": 0.014, "by_their_bonds_alone": 0.79, "in_the_pure_crystal": 1.8}, "3 THz": {"by_their_mass_alone": 0.074, "by_their_bonds_alone": 7.3, "in_the_pure_crystal": 6.0}, "4 THz": {"by_their_mass_alone": 0.25, "by_their_bonds_alone": 310, "in_the_pure_crystal": 5.9}, "6 THz": {"by_the_defects": 130, "by_their_mass_alone": 1.8, "by_their_bonds_alone": 93, "in_the_pure_crystal": 20}, "8 THz": {"by_the_defects": 200, "by_their_mass_alone": 8.9, "by_their_bonds_alone": 200, "in_the_pure_crystal": 30}, "12 THz": {"by_the_defects": 220, "by_their_mass_alone": 8.1, "by_their_bonds_alone": 230, "in_the_pure_crystal": 91}}}, "lowest_resonance": {"frequency_THz": 3.4}, "the_guest's_neighbours": [{"to": "1 Si", "distance_Å": 2.26, "stretching_constant_eV_per_Å2": 12.1}, {"to": "3 Si", "distance_Å": 2.42, "stretching_constant_eV_per_Å2": 8.0}], "C's_neighbours_in_the_pure_crystal": [{"to": "4 Si", "distance_Å": 1.88, "stretching_constant_eV_per_Å2": 10.6}], "principal_stiffnesses_against_moving_that_atom_alone_eV_per_Å2": {"Mg": [6.4, 6.4, 19.1], "C in the pure crystal": [26.1, 26.1, 26.2]}}, "PBEsol": {"mean_conductivity_at_300_K_without_free_carriers_W_per_m_K": {"pure": 415, "1e17 per cm³": 412, "1e18 per cm³": 392, "1e19 per cm³": 296, "1e20 per cm³": 130, "1e21 per cm³": 42.9}, "defects_per_cm3_that_lower_it_by": {"a tenth": 2.2e+18, "half": 3.3e+19}, "with_1e20_defects_per_cm3": {"fall_at_300_K_percent": 69, "added_thermal_resistivity_at_300_K_m_K_per_kW": 5.3, "conductivity_at_300_K_with_part_of_the_scattering_W_per_m_K": {"the change of mass alone": 375, "the change of the bonds alone": 131}, "other_conductivities_W_per_m_K": {"across c, at 300 K": {"pure": 440, "with_defects": 129}, "along c, at 300 K": {"pure": 363, "with_defects": 132}, "at 200 K": {"pure": 888, "with_defects": 198}, "at 400 K": {"pure": 262, "with_defects": 101}, "at 600 K": {"pure": 151, "with_defects": 74.1}, "with boundaries that limit free paths to 20 nm, at 300 K": {"pure": 31.6, "with_defects": 21.0}, "with boundaries that limit free paths to 100 nm, at 300 K": {"pure": 92.0, "with_defects": 40.2}, "with boundaries that limit free paths to 1000 nm, at 300 K": {"pure": 230, "with_defects": 66.1}}, "below_which_half_of_the_heat_is_carried_by_relaxation_times_at_300_K": {"frequency_THz": {"pure": 4.9}, "free_path_nm": {"pure": 850}}, "mean_scattering_rates_of_phonons_at_300_K_per_ns": {"2 THz": {"by_the_defects": 1.9, "by_their_mass_alone": 0.016, "by_their_bonds_alone": 1.4, "in_the_pure_crystal": 2.2}, "3 THz": {"by_the_defects": 420, "by_their_mass_alone": 0.086, "in_the_pure_crystal": 6.0}, "4 THz": {"by_the_defects": 29, "by_their_mass_alone": 0.3, "in_the_pure_crystal": 5.8}, "6 THz": {"by_the_defects": 150, "by_their_mass_alone": 2.2, "by_their_bonds_alone": 140, "in_the_pure_crystal": 23}, "8 THz": {"by_their_mass_alone": 11}, "12 THz": {"by_the_defects": 220, "by_their_mass_alone": 7.1, "by_their_bonds_alone": 230, "in_the_pure_crystal": 100}}}, "lowest_resonance": {"frequency_THz": 3.0}, "the_guest's_neighbours": [{"to": "1 Si", "distance_Å": 2.28, "stretching_constant_eV_per_Å2": 11.6}, {"to": "3 Si", "distance_Å": 2.43, "stretching_constant_eV_per_Å2": 7.3}], "C's_neighbours_in_the_pure_crystal": [{"to": "4 Si", "distance_Å": 1.89, "stretching_constant_eV_per_Å2": 10.2}], "principal_stiffnesses_against_moving_that_atom_alone_eV_per_Å2": {"Mg": [5.8, 6.0, 17.7], "C in the pure crystal": [24.3, 24.3, 24.3]}}}, "structure": {"host": {"cell_in_Å": {"r²SCAN": {"a": 3.076, "c": 10.071}, "HSE06": {"a": 3.069, "c": 10.048}, "PBEsol": {"a": 3.079, "c": 10.08}}, "sites_in_r²SCAN": [["Si", "2a", 0.0, 0.0, 0.0], ["Si", "2b", 0.3333, 0.6667, 0.25], ["C", "2a", 0.0, 0.0, 0.1874], ["C", "2b", 0.3333, 0.6667, 0.4381]], "starting_structure": "a calculated one from the Alexandria database"}, "the_guest's_place_in_r²SCAN_as_fractions_of_the_cell": [0.998, 0.998, 0.113], "nearby_atoms_in_r²SCAN_in_Å_from_the_guest_with_x_along_a_and_y_in_the_plane_of_a_and_b": [["Mg", 0.0, 0.0, 0.0], ["Si", 0.0, 0.0, -2.28], ["Si", 0.01, 1.94, 1.47], ["Si", 1.68, -0.96, 1.47], ["Si", -1.67, -0.96, 1.47], ["C", -1.54, 0.9, -1.8], ["C", 0.0, -1.78, -1.8], ["C", 1.55, 0.9, -1.8], ["C", -1.56, 2.7, 0.75], ["C", 1.56, -2.7, 0.75], ["C", -3.11, 0.01, 0.75], ["C", -1.55, -2.7, 0.75], ["C", 3.12, 0.01, 0.75], ["C", 1.57, 2.7, 0.75], ["Si", 1.56, -2.67, -1.13], ["Si", -3.09, -0.01, -1.13], ["Si", -1.56, -2.67, -1.13], ["Si", -1.53, 2.69, -1.13], ["Si", 3.1, -0.01, -1.13], ["Si", 1.54, 2.69, -1.13]]}, "notes": {"on all the methods": ["These values are for this defect alone, spread at random, with no clusters or precipitates. The higher concentrations may be far more than the crystal can dissolve.", "A charged defect comes with free carriers or with other defects that balance its charge, and their own scattering is left out, as is any heat that carriers conduct. For a shallow dopant, the free carriers can scatter more than the dopant does.", "The charge's pull on the ions is included only within the supercell. In 16 tests in r²SCAN, carrying it on to 11 Å by Coulomb's law typically raised the added resistivity by about 10% (from −4 to +21%), so it's probably a little low here, unless other charges screen that pull. The rates at the lowest frequencies typically rose by half, and at most nearly threefold, while some others fell. In 56 more tests it moved the lowest resonance by over 10% in about a tenth, and at most by a factor of two.", "Scattering by the defect's spin, or by its hopping between equivalent distortions, is left out.", "In r²SCAN the guest has moved 0.8 Å off the site of the C that it replaces, so it isn't a plain substitution.", "In r²SCAN the defect has less symmetry in the small supercell than in the large one. So where HSE06 and PBEsol split neighbours or stiffnesses that are alike in r²SCAN, that's probably their small supercell's doing.", "Spin–orbit coupling is left out.", "In r²SCAN, the added resistivity at 1e20 per cm³ changes by 3.6% without the finest mesh of wavevectors, by relaxation times, and by 5% if the second neighbours' own force constants come from the strain alone.", "In the small supercell, one k-point leaves a force of up to 0.12 eV/Å in r²SCAN on the structure that was relaxed with several. So the defect feels its periodic images strongly there, and the other methods' differences from r²SCAN are less sure.", "The pure crystal's own force constants and scattering rates were calculated once beforehand, in 392 core-hours, which the runs below leave out.", "VASP prints its BRMIX warning once in a charged cell's first, rough run, since that starts from neutral atoms' density. That one is harmless."]}, "run_times": ["r²SCAN relaxation in VASP, 3 runs (72 to 256 atoms): 714 to 2,629 s each on 32 vCPUs (AMD EPYC, Intel Xeon).", "r²SCAN relaxation in VASP (72 atoms): 151 s on 16 vCPUs (AMD EPYC).", "r²SCAN force constants in VASP, 3 runs (72 atoms): 1,274 to 2,146 s each on 16 vCPUs (AMD EPYC, Intel Xeon).", "the change in the force constants, and the supercell's stability, 8 runs: 1 to 3 s each on 4 vCPUs (AMD EPYC, Intel Xeon).", "r²SCAN force constants in VASP, 5 runs (256 atoms): 3,486 to 6,001 s each on 32 vCPUs (AMD EPYC, Intel Xeon).", "the T-matrix, and the Boltzmann equation in phono3py, 3 runs: 262 to 309 s each on 16 vCPUs (AMD EPYC, Intel Xeon).", "the scattering's phase shifts, for any resonances, 3 runs: 62 to 93 s each on 16 vCPUs (AMD EPYC).", "HSE06 relaxation in VASP (72 atoms): 497 s on 16 vCPUs (AMD EPYC).", "HSE06 single point, with the orbitals' phases, in VASP (72 atoms): 227 s on 16 vCPUs (Intel Xeon).", "HSE06 force constants in VASP, 4 runs (72 atoms): 924 to 2,020 s each on 16 vCPUs (AMD EPYC).", "PBEsol relaxation in VASP (72 atoms): 259 s on 16 vCPUs (AMD EPYC).", "PBEsol force constants in VASP (72 atoms): 1,566 s on 16 vCPUs (AMD EPYC)."]}